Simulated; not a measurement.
{"formula": "Cu3AuS2", "space_group": "R-3m", "property": "band gap under pressure", "method": {"name": "r²SCAN, from cells of slightly less and more volume with the shape and atoms relaxed, at 0 K", "program": "dft", "known_error": "In our tests of r²SCAN on nine mostly stiff crystals without moments, the gap's dE/d ln V was on average 1.0 eV from the measured one and its dE/dP 7 meV per GPa, though a soft crystal's error per GPa can be many times that."}, "notes": ["The slopes leave out spin–orbit coupling, which can change them.", "The remaining notes are on the crystal's structure and ground state.", "r²SCAN puts Cu's and Ag's filled d levels too high, so such a compound's gap is typically 0.6 to 1.1 eV too narrow, and can close.", "With spin–orbit coupling a gap in r²SCAN is usually too narrow, so it needn't be nearer the real one than the gap without."], "caution": "Some of these results are doubtful; see the notes after them.", "structure": {"cell": {"a": 6.947, "c": 8.984}, "sites": [["Cu", "9d", 0.5, 0, 0.5], ["Au", "3b", 0, 0, 0.5], ["S", "6c", 0, 0, 0.244]], "relaxed_in": "r²SCAN", "starting_structure": "a calculated one from the Alexandria database"}, "values": {"gap_slope_with_pressure_meV_per_GPa": null, "gap_slope_with_log_volume_eV": null, "least_direct_gap_slope_with_log_volume_eV": null, "hydrostatic_bulk_modulus_GPa": null}, "ground_state": {"method": "r²SCAN", "program": "dft", "energy_above_hull_meV_per_atom": 99, "band_gap_eV": 1.78, "band_gap_with_spin_orbit_eV": 1.56, "magnetic_order": "none"}, "notes_on_the_results": {"notes": ["Under pressure the cell's shape doesn't follow smoothly, so the numbers that follow may be far off, and don't count as results. With 2% less and more volume (steps of 0.02 in ln V), and the shape and atoms relaxed, the pressure changes by +1.38 and −1.46 GPa, which is a bulk modulus of 71.2 GPa. Each 1% of volume changes a by 0.68% and c by −0.35%. The r²SCAN gap changes by −70 meV when squeezed and by +66 meV when stretched, so dE/d ln V is 3.40 eV and dE/dP is −47.8 meV per GPa. The gap stays direct, so the least direct gap has nearly the same slope.", "Its elastic constants didn't settle whether the structure is mechanically stable, and these results are for it with its symmetry kept.", "The remaining notes are on the crystal's structure and ground state.", "Another structure of this formula, one built by analogy in space group R32, lies 33 meV per atom below the crystal."]}, "run_times": {"this_property": ["r²SCAN relaxation in a fixed cell, 7 runs (6 atoms, 500 k-points): from 5 s (1 step) to 8 s (2 steps) on 16 vCPUs, summing to 49 s.", "r²SCAN single point with band energies, 3 runs (6 atoms): from 7 s (108 k-points, bands at 42 k-points) to 10 s (80 k-points, bands at 23 k-points) on 4 vCPUs (Intel Xeon), summing to 24 s.", "Together these used 15 vCPU-minutes."]}}